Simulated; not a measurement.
{"material": "amorphous Ga₃₀In₂₉Sn₂₉Zn₁₂ oxide", "nominal_atomic_percent": {"Ga": 11.61, "In": 11.22, "O": 61.32, "Sn": 11.22, "Zn": 4.64}, "how_its_cells_were_made": "The learned potential PET-MAD-S 1.6 cooled 6 melts of about 98 atoms (starting temperature 3600 to 4200 K) at 78 to 93 K/ps, with its pressure corrected to DFT's, to 45% of their starting temperature, and then to 300 K in a few ps. VASP, in r²SCAN+rVV10 without spin, then relaxed each glass's atoms and volume at 0 K. Springs kept the hot anions from pairing. So fast a quench leaves more disorder than a real glass has, and the composition may really crystallise or unmix.", "cell": "Number 2 of 6. One cell's values scatter about the glass's.", "atoms_in_the_cell": {"Ga": 12, "In": 12, "O": 62, "Sn": 11, "Zn": 4}, "structure": {"method": "A learned potential's quench, last relaxed in r²SCAN+rVV10 by our DFT code.", "cubic_cell_side_angstrom": 10.784, "positions_angstrom": {"Ga": [[3.52, 7.2, 2.23], [3.53, 3.75, 6.14], [9.9, 6.37, 7.02], [10.69, 3.72, 5.09], [2.46, 4.44, 10.65], [5.57, 6.55, 6.28], [4.22, 9.54, 7.01], [0.47, 0.76, 2.99], [0.79, 5.25, 2.27], [1.77, 9.87, 8.67], [7.6, 7.06, 9.08], [9.31, 2.76, 2.15]], "In": [[8.92, 1.17, 4.96], [7.7, 3.99, 5.66], [9.61, 10.22, 8.98], [1.19, 8.5, 0.75], [6.29, 1.48, 7.29], [2.63, 9.37, 3.93], [6.09, 6.14, 0.84], [1.91, 6.41, 4.99], [1.88, 1.21, 5.81], [2.83, 2.9, 3.22], [3.96, 0.14, 1.66], [3.29, 1.58, 9.31]], "O": [[5.78, 6.15, 9.4], [9.07, 3.22, 4.02], [7.27, 0.91, 9.06], [5.91, 10.26, 6.88], [2.24, 8.11, 9.5], [1.61, 3.01, 9.71], [4.0, 6.48, 0.58], [7.9, 6.38, 10.77], [9.71, 4.09, 9.31], [6.57, 3.7, 10.04], [5.45, 8.72, 10.18], [0.18, 0.16, 4.88], [6.44, 5.45, 5.0], [9.16, 7.81, 6.13], [0.29, 9.85, 2.18], [0.65, 10.14, 10.13], [10.0, 7.78, 0.8], [5.99, 4.45, 2.02], [2.65, 0.85, 0.29], [4.15, 3.38, 10.55], [5.08, 10.24, 3.47], [9.94, 4.7, 1.56], [7.07, 6.93, 7.32], [0.29, 9.4, 7.62], [9.15, 0.76, 2.92], [3.11, 8.99, 1.78], [5.56, 0.8, 0.38], [7.97, 2.51, 0.88], [4.32, 7.71, 7.38], [1.6, 1.1, 7.89], [0.19, 2.08, 1.67], [3.43, 4.67, 4.45], [9.52, 4.86, 6.15], [4.75, 4.93, 6.93], [10.16, 2.36, 6.4], [0.58, 5.14, 4.09], [1.05, 2.45, 4.23], [9.49, 6.74, 8.78], [8.75, 10.43, 0.12], [3.57, 10.29, 8.58], [8.75, 10.39, 6.41], [1.02, 5.75, 10.4], [9.95, 1.53, 9.21], [5.53, 7.07, 2.64], [8.39, 8.97, 3.74], [0.96, 8.27, 4.61], [4.7, 2.1, 2.54], [2.93, 10.11, 5.85], [3.78, 2.12, 5.25], [3.52, 7.43, 4.15], [7.07, 9.17, 1.49], [7.37, 3.26, 7.63], [6.1, 8.19, 5.3], [1.73, 3.62, 6.68], [3.25, 5.41, 9.11], [7.82, 8.99, 8.78], [6.88, 1.88, 5.26], [0.97, 6.5, 6.88], [1.65, 6.87, 2.14], [2.23, 4.2, 1.7], [4.53, 2.53, 7.92], [2.4, 0.58, 3.18]], "Sn": [[6.8, 10.15, 10.43], [9.12, 9.48, 1.89], [4.14, 7.41, 9.48], [5.04, 4.31, 8.85], [6.41, 8.72, 3.38], [8.26, 2.7, 9.52], [5.85, 2.77, 0.96], [7.44, 8.86, 6.67], [0.37, 2.82, 8.13], [9.83, 5.84, 10.65], [10.47, 9.22, 5.72]], "Zn": [[1.54, 6.39, 8.64], [0.73, 1.26, 0.05], [5.31, 1.24, 4.27], [5.17, 5.18, 3.63]]}}, "density": {"method": "The volume that VASP's r²SCAN+rVV10 gave after the learned potential's quench.", "known_error": "It was 4% from the measured density (root mean square) in 45 oxide glasses and dense films.", "g_per_cm3": 6.32}, "thermal_conductivity": {"method": "Calculated by the harmonic theory of Allen and Feldman, in r²SCAN+rVV10 without spin, by our plane-wave PAW DFT code. That relaxed the cell's atoms again at its volume, to 0.003 eV/Å, and found its force constants by perturbation theory, at 500 eV and Γ. They were interpolated to 4×4×4 wavevectors, with the long-ranged forces of the Born charges. A mode's diffusivity sums its couplings to the others by the heat flux, and we gave that sum's delta function a Gaussian's standard deviation of 1 meV, which is four spacings of the lower half of the modes. The modes have Bose–Einstein statistics, and the structure is frozen at every temperature. Anharmonicity, the long free paths of sound waves, any electrons' heat and a film's interfaces are left out.", "known_error": "It usually reads low, and it failed its check on films. For about 55 bulk oxide glasses at room temperature, it gave a median 0.8 of the measured value, and 0.65 to 1.1 for eight in ten. About a quarter of those were measured as diffusivities, which we multiplied by our own heat capacities. For 19 oxide and nitride films the median was 0.8 too, but that range was 0.5 to 1.6, and it predicted the changes between one laboratory's films no better than assuming none. In–Zn and In–Ga–Zn oxides read 0.45 to 0.75, and no oxide of Hf or Zr could be checked. Other temperatures are nearly unchecked, and the cold values can be much lower still, as Si₃N₄'s was at 100 K.", "cautions": ["Some of these results are doubtful; see the notes after them."], "at_300_k_w_per_m_k": 0.84, "along_x_y_and_z_at_300_k_w_per_m_k": [0.853, 0.815, 0.853], "by_temperature_w_per_m_k": {"100 K": 0.453, "150 K": 0.608, "200 K": 0.714, "250 K": 0.789, "300 K": 0.84, "400 K": 0.904, "500 K": 0.938, "600 K": 0.959}, "notes_on_the_results": {"cautions": ["In this cell, the Bragg reflections are near or over our limit for a glass, so there may be some crystalline order."]}}, "dielectric_response": {"method": "Perturbation theory in r²SCAN+rVV10 by our DFT code, on a shifted 2×2×2 mesh, with the ions' part from the harmonic modes at Γ. One soft mode can dominate that part in a cell.", "known_error": "These weren't themselves checked against measurements. In 356 oxide cells both constants were a median 2% above those of a method in VASP, whose static constant erred by about 25% against measured oxides. That one was 1.6 to 1.8 times too high for five of nine films with much La or Zr, and only 0.4 to 0.6 of the four highest measured constants, those of Nb₂O₅, SrTa₂O₆, LaLuO₃ and a bismuth borate.", "electronic_dielectric_constant": 4.18, "static_dielectric_constant": 16.8, "mean_born_charges_e": {"Ga": 3.07, "In": 3.28, "O": -2.09, "Sn": 4.08, "Zn": 2.19}}, "run_times": ["r²SCAN+rVV10 relaxation, perturbation theory with a field and Allen–Feldman sums in our DFT code (101 atoms): 775 s on 16 vCPUs (AMD EPYC)."]}